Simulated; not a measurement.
{"formula": "NaSbS2", "space_group": "C2/c", "property": "effective masses", "method": {"name": "r²SCAN without spin–orbit coupling or phonons, as the bare bands' conductivity masses, averaged over each edge's carriers at 300 K", "program": "The DFT code and BoltzTraP2 26.3.1", "known_error": "In our tests against HSE06 with spin–orbit coupling, r²SCAN's mean masses were 8% off for the electrons of 12 semiconductors and 13% off for the holes of nine, which were mostly too light."}, "notes": ["A carrier's mass is the harmonic mean over directions.", "The distance to the next band is the least at one k-point, among the states within 0.1 eV of the edge.", "Spin–orbit coupling on its heavy atoms can change the masses markedly.", "Coordinates of k are in the reciprocal axes of the conventional cell.", "The remaining notes are on the crystal's structure and ground state.", "The gap in r²SCAN is typically 20 to 30% too narrow, by our tests."], "structure": {"cell": {"a": 8.285, "b": 8.328, "c": 6.863, "beta": 124.58}, "sites": [["Na", "4e", 0, 0.1343, 0.25], ["Sb", "4e", 0, 0.6015, 0.25], ["S", "8f", 0.2213, 0.4114, 0.2407]], "relaxed_in": "r²SCAN", "starting_structure": "a measured one from the Crystallography Open Database"}, "values": {"electron_mass_mₑ": 0.44, "electron_masses_by_direction_mₑ": {"at 3° from a": 0.26, "along b": 0.37, "at 3° from the normal to the ab plane": 5.2}, "electron_density_of_states_mass_mₑ": 1.9, "effective_density_of_conduction_states_at_300_K_per_cm3": 6.6e+19, "conduction_bottom_at": "near k = (0.95, 0, −0.56)", "distance_to_the_next_conduction_band_eV": 0.0, "hole_mass_mₑ": 0.41, "hole_masses_by_direction_mₑ": {"at 10° from a": 0.28, "along b": 0.38, "at 10° from the normal to the ab plane": 0.89}, "hole_density_of_states_mass_mₑ": 0.43, "effective_density_of_valence_states_at_300_K_per_cm3": 7.1e+18, "valence_top_at": "zone-boundary point k = (0, 1, 0)", "distance_to_the_next_valence_band_eV": 0.77}, "ground_state": {"method": "r²SCAN", "program": "dft", "energy_above_hull_meV_per_atom": 0, "magnetic_order": "none"}, "notes_on_the_results": {"notes": ["The remaining notes are on the crystal's structure and ground state.", "The crystal's relaxation began in space group P-1 with 8 atoms in the primitive cell, and ended within 0.03 Å of the higher symmetry of space group C2/c."]}, "run_times": {"this_property": ["r²SCAN single point with band energies, 5 runs (8 atoms, 4×4×4 k-mesh): from 7 s (bands at 256 k-points) to 11 s (bands at 148 k-points) on 16 vCPUs (AMD EPYC), summing to 44 s.", "r²SCAN single point with band energies (8 atoms, 4×4×4 k-mesh, bands at 1 k-point): 11 s on 4 vCPUs (AMD EPYC).", "BoltzTraP2, band interpolation and Boltzmann transport (8 atoms, 3 bands, 635 irreducible k-points): 10 s on 4 vCPUs (AMD EPYC).", "Together these used 13 vCPU-minutes."]}}